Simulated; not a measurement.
{"formula": "ScZn2Al", "space_group": "Cmcm", "property": "Bader charges", "method": {"name": "r²SCAN, with Bader's analysis of the density", "program": "our DFT code", "known_error": "In our tests on over 100 crystals, our DFT code's and VASP's mean charges of an element differed by 0.01 e in the median, and by about 0.3 e at most, in perchlorates, where our DFT code's match a calculation with all the electrons."}, "notes": ["A Bader charge is not an oxidation state: in a salt it's usually smaller, and in an alloy it also counts how the atoms share the space.", "Our own script averages the atoms' charges, and gives any maximum of the density on a bond between two like atoms of a non-metal or metalloid to those atoms.", "Electrons between the atoms, as in an electride, count as an atom's unless the density has a maximum there."], "values": {"mean_charges_e": {"Sc": 1.4, "Zn": -0.76, "Al": 0.11}, "mean_basin_volumes_Å3": {"Sc": 11.5, "Zn": 18.8, "Al": 16.4}}, "structure": {"cell": {"a": 5.916, "b": 10.062, "c": 4.405}, "sites": [["Sc", "4c", 0, 0.1586, 0.25], ["Zn", "8g", 0.2352, 0.4144, 0.25], ["Al", "4c", 0, 0.6592, 0.25]], "relaxed_in": "r²SCAN", "starting_structure": "a calculated one from the Open Quantum Materials Database"}, "ground_state": {"method": "r²SCAN", "program": "our DFT code", "energy_above_hull_meV_per_atom": 46, "magnetic_order": "none"}, "run_times": {"this_property": ["Our DFT code, r²SCAN single point with Bader charges (8 atoms, 720 k-points): 24 s on 16 vCPUs (AMD EPYC)."]}}